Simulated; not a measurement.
{"formula": "Ra2BiScO6", "space_group": "Fm-3m", "property": "refractive index and optical absorption", "method": {"name": "r²SCAN by independent particles, moved to HSE06's gap, without excitons, local fields, phonons or spin–orbit coupling", "program": "dft", "known_error": "In our tests on 54 crystals with direct gaps over 1.2 eV, it missed the refractive index measured below the gap by 3% on average, while Abbe numbers were about a quarter too high, and absorption near the edge was often only half the measured."}, "notes": ["If p, d or f levels of Bi form a band edge, spin–orbit coupling mixes them, which can brighten a weak or forbidden transition, though not one that parity forbids.", "The onsets share the error of HSE06's gap. In our tests on 150 semiconductors to which it gave 1 to 4 eV, HSE06 missed the measured gap by 0.3 eV on average, and was up to about 1 eV too narrow in ionic ones.", "The remaining notes are on the crystal's structure and ground state.", "Nearly all the compounds of Ra from which the hull is built are copies of like elements' compounds, so a missing competing phase is likelier than usual.", "The gap in r²SCAN is typically 20 to 30% too narrow, by our tests."], "values": {"refractive_index_at_long_wavelengths": 2.11, "electronic_permittivity": 4.44, "refractive_index_at_589_nm": 2.18, "abbe_number": 20, "onset_of_direct_absorption_at_1_per_μm_eV": 3.42, "onset_above_band_gap_eV": 0.27, "onset_of_direct_absorption_at_10_per_μm_eV": 3.93, "direct_absorption_at_589_nm_per_μm": 0, "efficiency_of_an_ideal_solar_cell_0.5_μm_thick_by_direct_absorption_percent": 1.5}, "structure": {"cell": {"a": 8.48}, "sites": [["Ra", "8c", 0.25, 0.25, 0.25], ["Bi", "4a", 0, 0, 0], ["Sc", "4b", 0.5, 0.5, 0.5], ["O", "24e", 0.2496, 0, 0]], "relaxed_in": "r²SCAN", "starting_structure": "a guess, made by putting other elements into another crystal's structure, with its cell estimated from like compounds, by learned potentials and a fit to DFT's volumes"}, "ground_state": {"method": "r²SCAN", "program": "dft", "energy_above_hull_meV_per_atom": 0, "magnetic_order": "none"}, "notes_on_the_results": {"notes": ["Every transition is moved up by 0.99 eV, which makes the least direct gap 3.15 eV, as in HSE06. That is also its band gap.", "The transition across r²SCAN's least direct gap, at Γ, is forbidden or nearly so: its Kane energy 2|p|²/m is under 0.01 eV. The first transition at that point whose mean Kane energy is 1 eV or more lies 0.26 eV higher.", "Up to 10 eV, the mean ε₂, smoothed by 0.1 eV, has peaks of 3.8 at 4.2 eV, 7.3 at 7.3 eV and 5.8 at 9.6 eV.", "Sunlight (AM1.5G) offers 1.2 mA/cm² above the band gap of 3.15 eV, of which a film 500 nm thick on a mirror, with no reflection at its front, absorbs 0.6. With only the radiative loss of a perfect absorber with that gap, a film's efficiency would be 1.5%."]}, "run_times": {"this_property": ["HSE06 single point (10 atoms, 4×4×4 k-mesh): 6 s on 16 vCPUs (AMD EPYC).", "r²SCAN single point with independent-particle optics, 2 runs (10 atoms, 5×5×5 k-mesh): 10 s (1 k-point for the optics, 31 empty bands) and 74 s (48 empty bands, k·p interpolation between the k-points) on 4 vCPUs (Intel Xeon).", "Together these used 7.2 vCPU-minutes."]}}